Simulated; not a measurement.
{"formula": "Y2Cu", "space_group": "Pnma", "property": "optical response and colour of a metal", "method": {"name": "r²SCAN", "program": "dft", "known_error": "In our tests on 21 metals, its reflectance near 633 nm missed the measured one by 4 percentage points in the median, but by 19 to 28 in copper, TiN and AuAl₂, and in an earlier test by 38 in VN."}, "notes": ["The spectrum is that of independent particles, without local fields or spin–orbit coupling. The free electrons' damping isn't calculated, but taken as 0.1 eV. The transitions between bands are smeared by 0.1 eV, and their lifetimes, which would smooth peaks and dips, are left out.", "A reflectance is a flat surface's at normal incidence, and the colour is that of its mirror reflection in daylight. They and ε are means over polarisations. The film is free-standing and has that mean ε, and the sunlight is AM1.5G. The sphere is far smaller than the wavelength, and a value for a range is a mean over photon energy. The dip is the lowest clear local minimum from 390 to 750 nm, and its place is only rough.", "r²SCAN puts the filled d bands of Cu too high, so any transitions from them begin too low, in a true metal by some tenths of an eV.", "The lowest plasmon is taken as the first energy at which ε₁ rises through zero with an ε₂ under 2, or under 5 if that zero is sharp. The strongest peak of energy loss can lie far higher."], "values": {"unscreened_plasma_energy_of_free_electrons_eV": 2.29, "least_unscreened_plasma_energy_over_polarisations_eV": 1.92, "polarisation_of_plasmon_and_onset": "along a", "lowest_plasmon_eV": 6.69, "interband_onset_eV": null, "reflectance_percent": {"450 nm": 43, "550 nm": 52, "633 nm": 55, "650 nm": 55}, "permittivity_at_633_nm": {"ε1": -3.0, "ε2": 17}, "dip_in_reflectance": {"wavelength_nm": 410, "reflectance_percent": 40}, "interband_ε2": {"0.5 eV": 49, "0.75 eV": 30, "1 eV": 31, "1.25 eV": 25, "1.5 eV": 23, "2 eV": 16, "3 eV": 9.8, "5 eV": 5.3}, "plasmonic_quality_−ε1/ε2_at_633_nm": 0.18, "colour_CIELAB": {"L*": 77, "a*": -2, "b*": 9, "C*": 9}, "sunlight_absorbed_by_an_opaque_piece_percent": 46, "daylight_through_a_10_nm_film_percent": 30, "width_of_hyperbolic_range_eV": 0.0, "absorption_of_a_small_sphere_in_water_um2_per_um3": {"400 to 700 nm": 20, "700 to 1350 nm": 5.6}, "mean_interband_ε2_from_800_to_2500_nm": 30}, "structure": {"cell": {"a": 6.931, "b": 4.95, "c": 8.67}, "sites": [["Y", "4c", 0.0148, 0.25, 0.1708], ["Y", "4c", 0.14, 0.25, 0.5885], ["Cu", "4c", 0.2417, 0.25, 0.9035]], "relaxed_in": "r²SCAN", "starting_structure": "a calculated one from the Alexandria database"}, "ground_state": {"method": "r²SCAN", "program": "dft", "energy_above_hull_meV_per_atom": 3, "magnetic_order": "none"}, "notes_on_the_results": {"notes": ["The free electrons' plasma energy is 2.29 eV (2.8 along a, 2.0 along b and 1.9 along c). The plasmon is given for light polarised along a, where the crystal conducts best. That polarisation's ε₁ first rises through zero at 0.67 eV, but with an ε₂ of 30 that is too damped to count as a plasmon. The lowest zero that is sharp, or has little loss, is the plasmon at 6.69 eV. By axis, the lowest plasmons are: 6.69 eV (a zero at 0.67 eV is too damped) along a, none under 8 eV (a zero at 0.71 eV is too damped) along b and none under 8 eV (a zero at 0.18 eV is too damped) along c.", "Up to 8 eV, the mean ε₂ of the transitions between bands has a local peak of 4.2 at 7.5 eV. For light polarised along a, the ε₂ of the transitions between bands is already over 1 at 0.3 eV, the lowest energy that is looked at, so no onset is given. A clear window, in which it stays under 1 just above the plasmon, is looked for only where the plasmon lies under 5 eV.", "At 633 nm, by axis, ε is −2.8 + 16i along a, 2.0 + 16i along b and −8.3 + 19i along c. Depending on the polarisation, it reflects 54% along a, 48% along b and 63% along c, a contrast of 15 points.", "The absorption of a small sphere of it in water has no strong, clear peak between 0.5 and 5 eV, but rises to 92 μm² per μm³ by 5 eV. The sphere's plasmon needs ε₁ near −3.5 and a small ε₂.", "From 1.64 eV to 2.27 eV, ε₁ is negative for one polarisation and positive for another, and that is the widest of several such stretches. But to count as hyperbolic it has to be larger in size than ε₂ in both, and no such range is 0.05 eV wide. Within that stretch it comes nearest at 1.84 eV, where ε is −2.5 + 19i along a, 2.7 + 16i along b and −7.5 + 24i along c."]}, "run_times": {"this_property": ["r²SCAN single point with independent-particle optics (12 atoms, 200 k-points, 100-point k-mesh for the optics, 207 bands, k·p interpolation between the k-points): 2.4 min on 4 vCPUs (AMD EPYC)."]}}